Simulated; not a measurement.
{"formula": "Cs2Ag2TiS4", "space_group": "P4_2/mcm", "property": "a calculation that gave no result", "of": "the paramagnet's gap, local moments and mass enhancement, from its d electrons' repulsion", "method": {"name": "DFT+DMFT, starting from the crystal as relaxed in r²SCAN+rVV10", "program": "Quantum ESPRESSO 7.5", "settings": {"double_counting": "fixed", "kelvin": 600, "anion_u": true}, "in_general": "Dynamical mean-field theory solves open d shells' density–density repulsion by quantum Monte Carlo, without magnetic order, spin–orbit coupling or correlations between atoms. It starts from DFT, with a fixed U lowering anions' p levels. U is from linear response (±0.5 eV), and J 70% of the atom's. Gaps are mostly within 1 eV of measurement (Fe₂O₃'s is nearly doubled), γ within about threefold. Some Mott insulators stay metallic. Its bands are r²SCAN's, or PBEsol's if that loop fails, lets a d count run away or loses a high spin. In our tests its gaps on r²SCAN's and PBEsol's bands differed by up to about 0.8 eV, either way. On r²SCAN's its γ was lower in 9 of 10 metals, typically by 15%, and so further below measurement in 8. On r²SCAN's bands over a third of the high-spin oxides of Mn, Fe and Co didn't settle, and so got no values. On PBEsol's, the fluoride MnF₂'s gap is 2 to 4 eV too narrow. Quantum ESPRESSO gives the bands and U. TRIQS gives the orbitals and lattice sums, and w2dynamics the Monte Carlo, which TRIQS repeats. Our own scripts run the loop, fit the self-energy, and derive gaps, masses and γ."}, "notes": ["Its times may leave out other runs that it had begun."], "structure": {"cell": {"a": 6.005, "c": 13.597}, "sites": [["Cs", "4i", 0.2714, 0.2714, 0], ["Ag", "4e", 0, 0.5, 0.25], ["Ti", "2b", 0, 0, 0.25], ["S", "8o", 0.2158, 0.2158, 0.3513]], "relaxed_in": "r²SCAN+rVV10", "starting_structure": "a measured one from the Crystallography Open Database"}, "notes_on_the_results": {"notes": ["In PBEsol without spin, the d shells of Ag and Ti have under 0.25 states in the nearest 1.5 eV of the filled bands or of the empty ones. That is this method's cut-off, so it finds no open shell to correlate."]}, "run_times": {"this_calculation": ["Quantum ESPRESSO, PBEsol ground state with its orbital projections (18 atoms): 34 s on 16 vCPUs (AMD EPYC)."]}}